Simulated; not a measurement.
{"molecule": "PbF3", "what": "The cross section and rate for the ionisation of lead trifluoride by electrons, with its polarisability, in the gas", "formula": "F3Pb", "about": "Each species is calculated as one molecule in vacuum, in its lowest form found. Molecules are chosen to fill series, and some have never been made.", "series": ["The ions of MF3, in the gas", "The ions of PbX3, in the gas", "The ions of PbFₙ, in the gas"], "method": {"structure": "The lowest form found of the neutral, a doublet, from starts that the learned potential OrbMol-v2 proposed. It was relaxed in ωB97X-D3(BJ), in PySCF.", "cross_section": "The binary-encounter-Bethe (BEB) model of Kim and Rudd (Phys. Rev. A 50, 3954), a formula with no fitted constant, on the binding and kinetic energies of Hartree–Fock orbitals from PySCF 2.15.1. Those are in def2-TZVP. The level with the largest share (90%) of the orbital that ωB97X-D3(BJ)'s ion lacks is moved to ωB97M-V's vertical ionisation energy, as is any that lies above that, and the others keep Hartree–Fock's energies, which are often too deep. The rates depend strongly on those levels, so they're rougher than the peak. It's the total over all the ions that a collision gives, but leaves out excitation followed by autoionisation. Orbitals of like energies are listed together. Atoms beyond Ne have that basis uncontracted, and SBKJC core potentials, after Huo and Kim (Chem. Phys. Lett. 319, 576). Ionisation from those cores is left out. Pb's 5d shell would add 13% to PbF2's peak.", "on_G₀W₀'s_levels": "The same sum, on ωB97X-D3(BJ)'s orbitals in that basis, with their binding energies from PySCF's G₀W₀ (density-fitted, by analytic continuation), and with no level moved. Each estimates a band of the photoelectron spectrum, without spin–orbit coupling, though beyond about 20 eV a real band often breaks up into satellites. Levels that DFT puts deeper than 40 eV only keep DFT's energies, and are marked so. A level's make-up is Löwdin's, in the free atoms' orbitals. Each spin has levels of its own, which only roughly stand for the ion's multiplets.", "dipole_and_polarisability": "ωB97M-V without its VV10 term, in PySCF, with all electrons in x2c-TZVPPall and diffuse functions. The polarisability is the electronic part alone, from the dipole in small static fields."}, "checks_against_measurements": ["On 13 measured peak cross sections of main-group molecules (etchants, CO2 and halides of Si, Ga, Ge and Sn), BEB on Hartree–Fock's levels is off by a mean of 1.54 Å² (20.6%), and it misses the limits that were set beforehand (20% in values, 50% in their differences, and 85% of those with the right sign). Its mean signed error is -9.8%, and its largest is 3.71 Å². Its differences between related molecules are 38% off, and 10 of the 11 that are clearly not zero have the right sign. On those 13, BEB on G₀W₀'s levels is off by 22.7%, and misses the limits too. On 7 more (alcohols, oxides of nitrogen and C2H2), which are too few to judge, the two are off by 12.5% and 20.6%, or 16.1% and 19.5% with a rough value for SiMe4.", "The rates, and the cross sections away from the peak, aren't checked.", "On 240 measured photoelectron bands up to 20 eV, of 50 small closed-shell molecules with no metal (matched in order), G₀W₀ is off by a mean of 0.24 eV (1.6%) and at most 1.0 eV, which passes the limit of 3% that was set beforehand. On 58 measured first bands of closed shells, many with heavy atoms, G₀W₀ is off by a mean of 0.15 eV (1.3%) and at most 0.5 eV, which passes the limit of 3% that was set beforehand. Radicals' aren't checked.", "On 16 measured polarisabilities (of hydrides, halides, three metallocenes and OsO4), ωB97M-V is off by a mean of 0.31 Å³ (3.6%), which passes the limit of 6% that was set beforehand, as do its trends. It had no case like this one, so this counts as unchecked."], "vertical_ionisation_energy_eV": {"ωB97M-V": 11.85, "PBE0-D3(BJ)": 11.81, "r²SCAN-D4": 11.68, "B2GP-PLYP-D3(BJ)": 11.76, "CCSD(T)": 11.6}, "Hartree–Fock_orbitals_[binding_eV,kinetic_eV,electrons]": [[13.0, 43.7, 1, "moved to the ionisation energy"], [15.1, 72.8, 2], [16.9, 82.7, 6], [17.2, 81.7, 5], [17.6, 79.2, 1], [18.4, 79.2, 2], [19.6, 47.9, 1], [21.4, 51.3, 1], [41.1, 104.2, 3], [42.2, 106.5, 3], [715.0, 1013.5, 6]], "BEB_cross_section_Å²": {"12 eV": 0.00529, "15 eV": 0.117, "20 eV": 0.823, "30 eV": 2.7, "50 eV": 4.66, "70 eV": 5.47, "100 eV": 5.82, "200 eV": 5.27, "500 eV": 3.45, "1000 eV": 2.19}, "its_peak": {"eV": 108, "Å²": 5.83}, "BEB_rate_coefficient_for_Maxwellian_electrons_m³_per_s": {"kT = 2 eV": {"value": 2.3e-17, "with_the_methods'_highest_and_lowest_ionisation_energies": [2.3e-17, 2.5e-17]}, "kT = 3 eV": {"value": 3.1e-16, "with_the_methods'_highest_and_lowest_ionisation_energies": [3.1e-16, 3.3e-16]}, "kT = 5 eV": {"value": 3.3e-15, "with_the_methods'_highest_and_lowest_ionisation_energies": [3.3e-15, 3.4e-15]}, "kT = 10 eV": {"value": 2.5e-14, "with_the_methods'_highest_and_lowest_ionisation_energies": [2.5e-14, 2.6e-14]}}, "on_G₀W₀'s_levels": {"G₀W₀_levels_[binding_eV,kinetic_eV,electrons,make-up]": [[11.9, 57.7, 1, "50% F 2p, 34% Pb 6s"], [13.9, 82.5, 2, "98% F 2p"], [14.4, 85.4, 6, "99% F 2p"], [14.7, 81.1, 3, "96% F 2p"], [14.9, 74.8, 3, "90% F 2p"], [15.7, 78.2, 2, "92% F 2p"], [18.2, 44.4, 1, "48% F 2p, 45% Pb 6s"], [19.0, 43.1, 1, "48% Pb 6s, 45% F 2p"], [35.2, 106.4, 5, "93% F 2s"], [35.9, 103.5, 1, "91% F 2s"], [673.3, 1012.9, 6, "100% F 1s", "DFT's"]], "BEB_cross_section_Å²": {"12 eV": 0.00399, "15 eV": 0.199, "20 eV": 1.55, "30 eV": 3.78, "50 eV": 6.0, "70 eV": 6.85, "100 eV": 7.15, "200 eV": 6.33, "500 eV": 4.08, "1000 eV": 2.57}, "its_peak": {"eV": 100, "Å²": 7.15}, "BEB_rate_coefficient_for_Maxwellian_electrons_m³_per_s": {"kT = 2 eV": 4.1e-17, "kT = 3 eV": 5.5e-16, "kT = 5 eV": 5.3e-15, "kT = 10 eV": 3.6e-14}, "agreement": "Its first level, at 11.86 eV, is within 1% of ωB97M-V's vertical ionisation energy without its spin–orbit shift. Its peak is 23% above that on Hartree–Fock's levels, and its rate at kT = 3 eV is 78% above theirs."}, "in_ωB97M-V": {"dipole_moment_D": 3.52, "mean_polarisability_Å³": 6.5}, "atoms_in_ωB97X-D3(BJ)_Å": "Pb 0.000 0.000 0.000; F 0.001 -1.831 -0.862; F -1.927 0.590 0.175; F 0.902 1.274 -1.288", "run_times": ["ωB97X-D3(BJ) relaxations of a neutral species, with its vibrations, and its single points in four functionals and with spin–orbit coupling, and its ions at that structure, its Hartree–Fock orbitals and its dipole in small fields, in PySCF (4 atoms): 272 s on 4 vCPUs (AMD EPYC).", "ωB97X-D3(BJ) single points of a neutral and its cation, with the neutral's Hartree–Fock orbitals and G0W0 levels, in PySCF (4 atoms): 33 s on 4 vCPUs (AMD EPYC)."]}